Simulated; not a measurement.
{"formula": "KYGeS3", "space_group": "P2_1/m", "property": "Bader charges", "method": {"name": "r²SCAN+rVV10, with Bader's analysis of the density", "program": "our DFT code", "known_error": "In our tests on over 100 crystals, our DFT code's and VASP's mean charges of an element differed by 0.01 e in the median, and by about 0.3 e at most, in perchlorates, where our DFT code's match a calculation with all the electrons."}, "notes": ["Sites are numbered by element in the order of the structure's list, and are given only where an element's atoms differ by 0.05 e or more.", "A Bader charge is not an oxidation state: in a salt it's usually smaller, and in an alloy it also counts how the atoms share the space.", "Our own script averages the atoms' charges, and gives any maximum of the density on a bond between two like atoms of a non-metal or metalloid to those atoms.", "The remaining notes are on the crystal's structure and ground state.", "The gap in r²SCAN+rVV10 is typically 20 to 30% too narrow, by our tests."], "structure": {"cell": {"a": 8.109, "b": 3.867, "c": 10.561, "beta": 107.65}, "sites": [["K", "2e", 0.2385, 0.25, 0.2801], ["Y", "2e", 0.6418, 0.25, 0.154], ["Ge", "2e", 0.1331, 0.25, 0.5598], ["S", "2e", 0.1037, 0.25, 0.771], ["S", "2e", 0.6024, 0.25, 0.8913], ["S", "2e", 0.6655, 0.25, 0.4205]], "relaxed_in": "r²SCAN+rVV10", "starting_structure": "a calculated one from the Open Quantum Materials Database"}, "values": {"mean_charges_e": {"K": 0.83, "Y": 2.01, "Ge": 0.74, "S": -1.2}, "charges_of_unlike_sites_e": {"S1": -1.17, "S2": -1.38, "S3": -1.03}, "mean_basin_volumes_Å3": {"K": 21.4, "Y": 14.2, "Ge": 17.8, "S": 33.0}}, "ground_state": {"method": "r²SCAN+rVV10", "program": "our DFT code", "energy_above_hull_meV_per_atom": 62, "magnetic_order": "none"}, "notes_on_the_results": {"notes": ["The basins leave out 3% of the cell, where the density is under 0.001 electrons per bohr³."]}, "run_times": {"this_property": ["Our DFT code, r²SCAN+rVV10 single point with Bader charges (12 atoms, 120 k-points): 18 s on 16 vCPUs (Intel Xeon)."]}}